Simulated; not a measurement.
{"formula": "HoNiP", "space_group": "P6_3/mmc", "property": "optical response and colour of a metal", "method": {"name": "r²SCAN", "program": "our DFT code", "known_error": "In our tests on 21 metals, its reflectance near 633 nm missed the measured one by 4 percentage points in the median, but by 19 to 28 in copper, TiN and AuAl₂, and in an earlier test by 38 in VN."}, "notes": ["The spectrum is that of independent particles, without local fields or spin–orbit coupling. The free electrons' damping isn't calculated, but taken as 0.1 eV. The transitions between bands are smeared by 0.1 eV, and their lifetimes, which would smooth peaks and dips, are left out.", "A reflectance is a flat surface's at normal incidence, and the colour is that of its mirror reflection in daylight. They and ε are means over polarisations. The film is free-standing and has that mean ε, and the sunlight is AM1.5G. The sphere is far smaller than the wavelength, and a value for a range is a mean over photon energy. The dip is the lowest clear local minimum from 390 to 750 nm, and its place is only rough.", "The 4f electrons of Ho are held in the core, so every transition from or to them is missing.", "The lowest plasmon is taken as the first energy at which ε₁ rises through zero with an ε₂ under 2, or under 5 if that zero is sharp. The strongest peak of energy loss can lie far higher. Over 8 eV ε₁ often grazes zero, so the plasmon can be many eV wide, and another zero could have counted. Its energy hasn't been tested against measurement.", "The remaining notes are on the crystal's structure and ground state.", "Ho is calculated as trivalent, with its 4f electrons held in the core, so their moment and levels are left out. Its PAW file is pslibrary's, regenerated with an added f projector that was set by agreement with VASP."], "structure": {"cell": {"a": 3.863, "c": 15.318}, "sites": [["Ho", "2a", 0, 0, 0], ["Ho", "2b", 0, 0, 0.25], ["Ni", "4f", "1/3", "2/3", 0.1288], ["P", "4f", "1/3", "2/3", 0.6227]], "relaxed_in": "r²SCAN", "starting_structure": "a calculated one from the Open Quantum Materials Database"}, "values": {"unscreened_plasma_energy_of_free_electrons_eV": 3.64, "least_unscreened_plasma_energy_over_polarisations_eV": 3.15, "polarisation_of_plasmon_and_onset": "across c", "lowest_plasmon_eV": 17.68, "interband_onset_eV": null, "reflectance_percent": {"450 nm": 32, "550 nm": 40, "633 nm": 54, "650 nm": 54}, "permittivity_at_633_nm": {"ε1": -1.8, "ε2": 14}, "dip_in_reflectance": {"wavelength_nm": 400, "reflectance_percent": 27}, "interband_ε2": {"0.5 eV": 23, "0.75 eV": 18, "1 eV": 16, "1.25 eV": 15, "1.5 eV": 14, "2 eV": 13, "3 eV": 5.9, "5 eV": 8.8}, "plasmonic_quality_−ε1/ε2_at_633_nm": 0.13, "colour_CIELAB": {"L*": 71, "a*": 9, "b*": 14, "C*": 17}, "sunlight_absorbed_by_an_opaque_piece_percent": 54, "daylight_through_a_10_nm_film_percent": 42, "width_of_hyperbolic_range_eV": 0.0, "absorption_of_a_small_sphere_in_water_um2_per_um3": {"400 to 700 nm": 21, "700 to 1350 nm": 7.3}, "mean_interband_ε2_from_800_to_2500_nm": 16}, "ground_state": {"method": "r²SCAN", "program": "our DFT code", "energy_above_hull_meV_per_atom": 0, "magnetic_order_without_4f_moments": "none"}, "notes_on_the_results": {"notes": ["The free electrons' plasma energy is 3.64 eV (3.9 across c and 3.1 along c). The plasmon is given for light polarised across c, where the crystal conducts best. That polarisation's ε₁ first rises through zero at 1.03 eV, but with an ε₂ of 19 that is too damped to count as a plasmon. The lowest zero that is sharp, or has little loss, is the plasmon at 17.68 eV.", "Up to 8 eV, the mean ε₂ of the transitions between bands has local peaks of 18 at 1.7 eV and 9.9 at 4.6 eV. For light polarised across c, the ε₂ of the transitions between bands is already over 1 at 0.3 eV, the lowest energy that is looked at, so no onset is given. A clear window, in which it stays under 1 just above the plasmon, is looked for only where the plasmon lies under 5 eV.", "At 633 nm, by axis, ε is −6.4 + 13i across c and 7.2 + 17i along c. Depending on the polarisation, it reflects 59% across c and 46% along c, a contrast of 13 points.", "Between 0.5 and 5 eV, a small sphere of it in water absorbs with its most prominent peak at 2.24 eV, where its cross-section for each volume is 26 μm² per μm³ and ε is −0.95 + 6.6i for the polarisation that absorbs most. By 5 eV that cross-section has risen further, to 42. The sphere's plasmon needs ε₁ near −3.5 and a small ε₂.", "From 1.74 eV to 2.31 eV, ε₁ is negative for one polarisation and positive for another, and that is the widest of several such stretches. But to count as hyperbolic it has to be larger in size than ε₂ in both, and no such range is 0.05 eV wide. Within that stretch it comes nearest at 1.94 eV, where ε is −6.4 + 14i across c and 7.7 + 17i along c."]}, "run_times": {"this_property": ["Our DFT code, r²SCAN single point with independent-particle optics (12 atoms, 363 k-points, 100 empty bands): 23 min on 4 vCPUs (AMD EPYC)."]}}